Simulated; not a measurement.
{"film": "amorphous In–Ga–Zn oxide (In:Ga:Zn = 5:1:6)", "defect": "one added H", "method": "Plane-wave PAW DFT in VASP 6.6.1, with the potentials In_d, Ga_d_GW, Zn, O and H, at 450 eV, in a periodic amorphous cell of about 72 metal atoms, made self-consistent at the one k-point (¼, ¼, ¼). Each run begins with a rough one in PBEsol, which in a charged cell gives a BRMIX warning, as it starts from neutral atoms. Every run is a single point at a structure that r²SCAN relaxed in our DFT code, in a cell that a learned potential had quenched. A defect's structure is a minimum from a search about one site. It needn't be the lowest there, nor its charge the stable one. The cell has one defect for about 100 O, and a uniform background cancels any charge. Its O are matched to the perfect film's by the least movement, which also names any vacant site, and a distance from the defect is from the nearest of that site and its H. r²SCAN and LAK are meta-GGAs, and HSE06 is a screened hybrid. A shift is a core electron's binding energy, as XPS sees it, less its element's mean in the perfect cell. An initial-state shift has no hole, and is that of the depth of r²SCAN's 1s level, for the metals too. A shift with the hole comes from the cost in total energy of taking an electron from one atom's O 1s, In 3d, Ga 2p or Zn 2p shell and out of the cell, while the valence electrons relax, without spin, and the atoms and the other core electrons are held. That cost less the 1s level's depth is set against its mean over eight O, or two atoms of that metal, drawn at random from the perfect cell, and the difference is added to the initial-state shift. A defect's cell is aligned with the perfect one on the levels of the half of the atoms that lie furthest from the defect. The atoms described are any hydroxyl's O, the nearest metal to any H on metal and, where electrons are trapped, the nearby metal or pair of metals whose spheres gain most s electrons in r²SCAN. Beside an H, those must also match the metals that hold the electrons in our DFT code. If that leaves no O or no metal, the most changed one is added, which is that within 4 Å whose 1s level the defect moves most, up or down. In, Ga and Zn count as bonded to O within 2.65, 2.35 and 2.5 Å, and to H within 2.45, 2.2 and 2.25, and H to O within 1.3.", "film's_making": "The film is modelled by 7 cubic, periodic and stoichiometric cells of 162 atoms, with no surface and no hydrogen of their own. A learned potential cooled each from a melt, at 10 K/ps from 1,900 to 700 K, at no pressure. 1 more of this film's cells was dropped for beginning to crystallise. r²SCAN relaxed the cells to zero pressure, though a cube keeps a shear stress of about 1 GPa, and aged them: it put a vacancy (neutral, and +2) or a proton at each O, or a hydride beside each metal atom, relaxed, undid that and relaxed again, and kept any form that was over 0.04 eV lower with no O–O or metal–metal bond. A wider search can still find lower ones. A sputtered or ALD film isn't made so, and its structure may differ.", "known_errors": "An initial-state shift can have the wrong sign beside a defect: in our first 450 or so defects, r²SCAN's hole added 0.4 to 1.0 eV at a hydroxyl, and took 0.3 to 1.0 eV from a metal with trapped electrons, 0.2 ± 0.1 from a hydride's metal and 0.1 ± 0.2 from an O beside a vacancy. Beside a charged defect that was alone, with no free carriers, the shifts would be roughly 0.2 eV higher for each positive charge and lower for each negative one, which can be 100% of them, and that isn't added. The few drawn atoms leave the zero of the shifts with a hole unsure by about 0.04 eV, or 8% of a shift of 0.5 eV. In five defects' cells, a cutoff of 600 eV or four k-points moved r²SCAN's shifts by at most 0.01 eV, or 2% of their mean size. Between gases, such shifts were within about 5% of those of PySCF with all electrons, though each metal had only two or three gases. No larger cell was tried, and no second code has repeated a film.", "lab_check": "Against hydroxyls' measured O 1s shifts in eight crystalline hydroxides and oxyhydroxides, r²SCAN's were 14% (0.16 eV) off on average, mostly too small, which passes our bar of 25%. LAK's and HSE06's were 12% off. In amorphous InGaZnO₄, ZnGa₂O₄ and ZnAl₂O₄, seven separations of O 1s from a metal's line, less the same in that metal's own oxide, were 92% (0.23 eV) off in r²SCAN, which misses that bar, though the sources themselves scatter by 0.1 to 0.3 eV. The shifts of metal–metal bonds in GaSe and InSe had the right sign and were 33% too small, but are too few for a test. No shift at a vacancy or a hydride was checked.", "series": "XPS shifts: added H atoms in amorphous In–Ga–Zn oxide (In:Ga:Zn = 5:1:6)", "cell": {"name": "cell 4, site 100", "atoms_with_no_defect": "In30 Ga6 Zn36 O90", "side_Å": 12.75, "film's_density_g/cm³": 6.14}, "charge": "+1", "hydrogen_is": "a hydroxyl", "atoms_within_4_Å_of_the_defect_or_described_below,_by_their_numbers_in_this_cell,_xyz_in_Å": "H 162: 0.00 0.00 0.00; O 86: -0.14 -0.68 0.68; O 159: -1.74 1.15 -0.65; Zn 58: -1.94 0.22 1.11; O 120: 2.33 0.74 0.46; O 95: 0.58 -0.49 -2.37; Zn 56: 2.24 -0.50 -1.03; In 4: 1.28 -0.40 2.20; In 17: -0.04 -2.36 -1.22; Ga 34: 1.56 2.41 0.10; O 135: -0.04 2.91 0.94; O 161: 1.95 -2.33 -0.51; O 126: -2.14 -2.01 -0.92; In 22: -0.50 1.48 -2.66; O 87: 1.27 2.52 -1.76; In 16: -3.11 -0.17 -1.65; O 85: -2.64 -1.48 1.95; O 145: -1.93 1.16 2.82; O 141: 1.46 1.57 2.94; Zn 51: -1.85 -3.02 0.94; In 8: -1.63 3.38 -0.31; O 119: -1.92 0.08 -3.42; O 154: -0.12 -0.93 3.83; O 129: -0.27 -3.93 0.20", "atoms": [{"line": "O 1s of atom 86", "is": "a hydroxyl's O", "neighbours_(and_how_many_O_each_metal_has)": "Zn at 2.05 Å (4 O), In at 2.10 Å (6 O), In at 2.54 Å (6 O); H at 0.971 Å", "from_the_defect_Å": 0.97, "in_the_perfect_film": "Zn at 1.93 Å (4 O), In at 2.03 Å (6 O), In at 2.25 Å (6 O)", "moved_from_there_Å": 0.32, "initial-state_shift_in_r²SCAN_eV": 1.04, "of_which_the_change_from_the_perfect_film_eV": 1.71, "shift_with_the_hole_eV": {"r²SCAN": 1.83, "LAK": 2.01, "HSE06": 1.86}}, {"line": "Zn 2p of atom 58", "is": "the most changed metal within 4 Å", "neighbours": "O at 1.95, 1.99, 2.03 and 2.05 Å; nearest metal In at 3.02 Å", "from_the_defect_Å": 2.24, "in_the_perfect_film": "O at 1.93, 2.00, 2.01 and 2.13 Å; nearest metal In at 3.05 Å", "moved_from_there_Å": 0.29, "initial-state_shift_in_r²SCAN_eV": 0.36, "of_which_the_change_from_the_perfect_film_eV": 0.38, "shift_with_the_hole_eV": {"r²SCAN": 0.36, "LAK": 0.4, "HSE06": 0.37}}], "other_atoms_within_4_Å": {"columns": "the atom (and its neighbours), its distance from the defect in Å, its initial-state shift in r²SCAN, and the change in that from the perfect film, in eV", "rows": ["O 159 (In3Zn) 2.18 0.02 0.15", "O 120 (In2GaZn) 2.48 0.39 0.14", "O 95 (In3Zn2) 2.49 0.04 0.10", "Zn 56 (4 O) 2.52 -0.12 0.16", "In 4 (6 O) 2.58 0.21 0.33", "In 17 (6 O) 2.66 -0.25 0.34", "Ga 34 (4 O) 2.87 -0.02 0.07", "O 135 (In2Ga) 3.06 0.20 0.06", "O 161 (InZn3) 3.07 -0.39 0.24", "O 126 (In2Zn2) 3.08 -0.16 0.22", "In 22 (6 O) 3.09 0.13 0.13", "O 87 (In2GaZn) 3.32 0.34 0.05", "In 16 (5 O) 3.52 0.32 0.10", "O 85 (In2Zn2) 3.60 0.11 0.26", "O 145 (In2Zn2) 3.61 0.09 0.10", "O 141 (In2Ga) 3.64 -0.28 0.08", "Zn 51 (4 O, was 5 O) 3.66 0.03 0.22", "In 8 (5 O) 3.76 0.13 0.06", "O 119 (In2Zn2) 3.92 0.13 0.11", "O 154 (In3Ga) 3.94 0.44 0.14", "O 129 (InZn3) 3.95 -0.12 0.23"]}, "initial-state_shifts_in_r²SCAN_of_the_cell's_89_O_other_than_a_hydroxyl's": {"mean_change_from_the_perfect_film_of_the_13_within_4_Å_eV": 0.14, "greatest_eV": {"here": 1.0, "at_the_same_sites_in_the_perfect_film": 1.01}, "number_over_+0.8_eV": {"here": 2, "at_the_same_sites_in_the_perfect_film": 1}}, "rough_addition_to_the_shifts_beside_the_defect_if_it_were_alone,_with_no_background_or_free_carriers,_as_a_point_charge_in_the_film's_calculated_static_permittivity_eV": 0.19, "mean_seconds_for_one_hole_on_16_vCPUs,_with_the_last_two_starting_from_r²SCAN's_orbitals": {"the start in PBEsol": 180, "r²SCAN": 290, "LAK": 400, "HSE06": 2168}, "run_times": ["r²SCAN ground state, with core levels and field gradients, in VASP, 2 runs (162 to 163 atoms): 548 to 558 s each on 16 vCPUs (AMD EPYC, Intel Xeon).", "single points with a core hole in r²SCAN, then LAK, then HSE06, in VASP, 2 runs (163 atoms): 2,615 to 3,465 s each on 16 vCPUs (AMD EPYC, Intel Xeon).", "LAK ground state, with core levels and field gradients, in VASP (163 atoms): 676 s on 16 vCPUs (Intel Xeon).", "HSE06 ground state, with core levels and field gradients, in VASP (163 atoms): 2,887 s on 16 vCPUs (AMD EPYC)."]}